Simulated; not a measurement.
{"material": "amorphous Al₀.₉Er₀.₁O₁.₅ on InAlAs₂", "family": "amorphous insulators on silicon, germanium and other cubic channels", "design": {"channel": "InAlAs2", "host": "Al", "guest": "Er", "share": 0.1, "nitrogen": 0}, "what": "band alignment of amorphous Al₀.₉Er₀.₁O₁.₅ and InAlAs₂(001), as the mean of 10 stacks", "method": "A stack is periodic, with two abrupt interfaces on InAlAs₂(001), and has no native oxide, interlayer or hydrogen. No fixed charge is added. Both of the channel's faces end in Al and In. The insulator has just enough extra anions to take the electrons of the faces' cut bonds. The channel is an unstrained, ordered cell of eight atoms, and not a random alloy. The insulator was melted and quenched between the faces by the learned potential PET-MAD, with every mass set to 25 u, under restraints that keep the channel whole, its back bonds free of anions, the anions apart and the film unpolarised. Then r²SCAN relaxed it for up to about eight steps at one k-point, with the channel's inner planes held, and lined up the two sides by the potentials at their atoms. The insulator's edges are medians over 6 cells of the glass alone, which PET-MAD quenched and r²SCAN relaxed. They are from PBE0 with 1/ε∞ of exact exchange, in one snapshot of PET-MAD's zero-point and 300 K vibrations. The channel's edges are HSE06's at r²SCAN's lattice, with the valence edge raised as spin–orbit coupling raises r²SCAN's. The code is our DFT code, but for the channel's lattice and spin–orbit shift and the glass's ε∞, which are VASP's. VASP is version 6.6.1, in our patched build r9 for the channel, and our patched build r10 for the permittivity. Stacks and cells of the glass are tested by their structures, with limits of our own, and those that fail are left out of the means. A stack fails if no chain of bonds leads through its insulator, if it holds a molecule of N₂, or if it partly crystallised. A cell of the glass fails for either of the last two reasons, and also counts as partly crystallised if neighbouring cations' bond-order vectors q₆ overlap by over 0.5 on average. One with a bond between two anions is also run in r²SCAN on 2×2×2 k-points, and fails unless it has a gap of at least 0.5 eV there. Any that fail several tests are counted under only one. The method's own check against measurements was made without these tests. PET-MAD gives forces in two ways, as the gradient of its energy and by a quicker direct prediction, which needn't agree with it. The glass alone was quenched with the gradient. The stacks, and the glasses in the method's own check against measurements, were quenched with the direct forces. On average, the middles of the stacks' films are 95% as dense as the glass. The optical permittivity is from r²SCAN in VASP.", "check_against_measurements": {"summary": "This method failed its check, against internal photoemission from one group on 12 channels and photoemission from seven groups on silicon. Between channels, a change in the insulator's conduction edge over the channel's valence edge was 0.68 eV off (root mean square), where 0.5 was allowed and predicting no change gives 0.70. A change of insulator was 0.69 eV off for electrons, against 0.64, and 0.87 for holes, against 0.92. Without silica, both were about twice as far off as predicting no change. Against internal photoemission, the conduction edges of insulators other than silica lay 0.5 eV too low on silicon, on average, and 0.5 eV too high on germanium. Barriers for holes were 0.7 eV too high on average, and Al₂O₃'s and HfO₂'s on silicon 0.9 to 2.3 eV too high. Nine of the alloy channels weren't compared, SiGe among them. The channel's gap, which the barrier for electrons subtracts, is unchecked, as are the density, the permittivity and the bonds.", "properties": {}}, "known_limit": "Where our DFT code holds a lanthanide's 4f shell in the core, it uses pslibrary's PAW files with an added f projector. That projector was set by agreement with VASP, so a repeat in VASP isn't wholly independent.", "caveats": ["The potential feels no long-range field, and it sets where the ions near the interface end up, and so the interface's dipole. Melting eight pairs again in r²SCAN moved their mean barriers by up to 0.7 eV, and the standard errors leave that out.", "A stack has a gap if r²SCAN gives it over 0.3 eV at its one k-point. The others are averaged in, and the mean is unsound if they are the majority.", "The learned potential treated Er as Y. DFT has Er with its 4f shell in the core, so the edges leave out any 4f levels.", "By our own rule, a cell is partly crystallised if its cations' strongest Bragg peak is over half a perfect crystal's. Glassy ones have 0.15 to 0.4 of it, and some lie between.", "The hybrid's gaps of these glasses can miss those of real films by about 2 eV either way. Silica's is 9.9 eV against a measured 8.9 (Afanas'ev and Stesmans, 2000)."], "against_photoemission": "This very pair wasn't compared. In the check's Al₂O₃ on InAlAs₂, the insulator's conduction edge over the channel's valence edge is 0.50 eV below one group's measured value, and the barrier for holes is 1.56 eV above what follows from that group's gap of the insulator. This design may miss by another amount.", "percent_of_stacks_with_a_gap": 100.0, "channel_gap_ev": 1.361, "values": {"electron_barrier_ev": 2.065, "hole_barrier_ev": 3.691, "insulator_gap_ev": 7.117, "density_g_cm3": 3.736, "optical_permittivity": 2.818}, "standard_errors_of_sampling": {"electron_barrier_ev": 0.073, "hole_barrier_ev": 0.083, "insulator_gap_ev": 0.051, "density_g_cm3": 0.041, "optical_permittivity": 0.021}, "standard_deviation_between_stacks_ev": 0.221, "with_the_glass_edges_from": {"r2scan": {"electron_barrier_ev": 1.267, "hole_barrier_ev": 1.832}, "hse06": {"electron_barrier_ev": 1.505, "hole_barrier_ev": 2.665}, "dielectric_dependent_pbe0_at_rest": {"electron_barrier_ev": 2.162, "hole_barrier_ev": 3.757}}, "tests_of_the_structures": {"stacks": {"calculated": 10, "passed": 10}, "cells_of_the_glass": {"calculated": 6, "passed": 6}}, "definitions": "The barrier for holes is the channel's valence edge less the insulator's, and that for electrons is the insulator's conduction edge less the channel's. By our own rule, the glass's valence edge passes over one filled level for every 20 anions, which in oxides usually puts it 0.2 to 0.7 eV under the highest, and with nitrogen can put it further. Its conduction edge passes over up to as many empty levels that are spread over fewer than ten atoms.", "run_times": ["r²SCAN and HSE06 on the channel's crystal in our DFT code (8 atoms): 322 s on 16 vCPUs (Intel Xeon).", "melt and quench of the insulator on the channel with PET-MAD, 10 runs (265 atoms): 806 to 1,830 s each on 16 vCPUs (AMD EPYC, Intel Xeon).", "r²SCAN relaxation of the stack in our DFT code, 10 runs (265 atoms): 168 to 644 s each on 16 vCPUs (AMD EPYC, Intel Xeon).", "melt, quench and vibrations of the glass with PET-MAD, on its energy's gradient, 6 runs (120 atoms): 4,378 to 6,152 s each on 4 vCPUs (AMD EPYC).", "r²SCAN relaxation of the glass in our DFT code, 6 runs (120 atoms): 99 to 386 s each on 16 vCPUs (AMD EPYC, Intel Xeon).", "levels of the glass in our DFT code, once with HSE06 and twice with dielectric-dependent PBE0, 6 runs (120 atoms): 188 to 374 s each on 16 vCPUs (AMD EPYC, Intel Xeon)."]}